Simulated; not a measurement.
{"formula": "PbEu2S3", "space_group": "P-3m1", "property": "relaxed structure and formation energy", "method": {"name": "r²SCAN+rVV10", "program": "dft"}, "notes": ["A learned potential took the relaxation's first steps, and DFT finished it. No distortion of lower symmetry was looked for, except any that an order of spins or orbitals brings, so the crystal may be unstable against one.", "The hull is built from a list of measured and predicted phases of these elements, in the same method. Most of those were relaxed by a learned potential and then loosely by DFT, which in a few left the potential's cell as it was.", "Without spin–orbit coupling, which lowers free atoms of Tl, Pb, Bi and Po, the cohesive energy is too high.", "A label such as S1 counts that element's sites, in the structure's order.", "Our list of phases has no other structure of this formula, so none was compared.", "r²SCAN can make the volume of a compound of divalent Eu 5% too small."], "caution": "Some of these results are doubtful; see the notes after them.", "values": {"formation_energy_eV_per_atom": -1.868, "energy_above_hull_meV_per_atom": 18, "cohesive_energy_eV_per_atom": 4.72, "band_gap_eV": 0.0, "states_at_fermi_level_per_eV_per_atom": 0.1, "unenhanced_sommerfeld_coefficient_mJ_per_K2_per_mol_of_atoms": 0.24, "density_g_per_cm3": 6.57, "volume_Å3_per_atom": 25.6, "magnetic_order": "ferromagnetic", "kind_of_order_is_decided_in_this_method": false, "net_moment_μB_per_formula_unit": 14.0, "formation_energy_with_spin_orbit_eV_per_atom": -1.828, "band_gap_with_spin_orbit_eV": 0.0, "states_at_fermi_level_with_spin_orbit_per_eV_per_atom": null, "dimensions_of_bonding": 3, "is_polar": false, "nearest_neighbours_Å": {"Eu–S": 2.91, "Pb–S": 2.99}, "neighbours": {"Pb": "6 S at 2.99 Å [PbS₆ octahedron]", "Eu": "6 S (3 at 2.91 and 3 at 2.93 Å) [EuS₆ octahedron]", "S1": "6 Eu at 2.93 Å", "S2": "3 Eu at 2.91 Å and 3 Pb at 2.99 Å"}, "lowest_mixture_of_other_formulas": [{"formula": "EuS", "space_group": "Fm-3m", "share_of_atoms": 0.667, "formation_energy_eV_per_atom": -2.493, "structure_is_from": "the Materials Project"}, {"formula": "PbS", "space_group": "Fm-3m", "share_of_atoms": 0.333, "formation_energy_eV_per_atom": -0.671, "structure_is_from": "the Materials Project"}], "energy_above_that_mixture_meV_per_atom": 18}, "structure": {"cell": {"a": 4.159, "c": 10.251}, "sites": [["Pb", "1a", 0, 0, 0], ["Eu", "2d", "1/3", "2/3", 0.3357], ["S", "1b", 0, 0, 0.5], ["S", "2d", "1/3", "2/3", 0.8254]], "relaxed_in": "r²SCAN+rVV10", "before_relaxation": {"source": "a calculated one from the Open Quantum Materials Database", "space_group": "P-3m1", "cell": {"a": 4.184, "c": 10.272}, "sites": [["Pb", "1a", 0, 0, 0], ["Eu", "2d", "1/3", "2/3", 0.3359], ["S", "1b", 0, 0, 0.5], ["S", "2d", "1/3", "2/3", 0.8244]]}}, "notes_on_the_results": {"notes": ["The values with spin–orbit coupling rest on a further run, with no atom moved and the spins started along c. All the others leave it out. In our tests on four compounds of Pb, formation energies lay 0.12 eV per atom below measured enthalpies on average without the coupling, and 0.03 below with it. The states vary steeply with energy near the Fermi level, so their average can be far from the density at that level itself.", "The states at the Fermi level are averaged over about 0.1 eV. Its bands overlap so little that this average may be what gives it most of them, so they and the Sommerfeld coefficient are only rough.", "Through its 6 S, Pb shares edges with 6 Pb and 6 Eu, and corners with 6 Eu. Through its 6 S, Eu shares edges with 3 Pb and 9 Eu, and corners with 3 Pb and 3 Eu (Eu–S–Eu 180°).", "The formation energy is relative to fcc Pb, distorted bcc Eu (antiferromagnetic in r²SCAN+rVV10) and orthorhombic S₈.", "The relaxed crystal is itself among the listed phases, one from OQMD.", "The magnetic order is undecided, since the lowest states are too close to rank with confidence.", "It has no gap, as the valence and conduction bands overlap, by at least 0.03 eV. r²SCAN puts europium's filled 4f states too high, which often closes a gap, and then makes its magnetic order unreliable. In that functional the crystal's electrons nearly fill whole bands, so the real one may well be a semiconductor.", "With spin–orbit coupling it has no gap, as the valence and conduction bands, of both spins together, overlap by at least 0.06 eV. Without it there is none, as they overlap by at least 0.03 eV. The two overlaps come from different k-points, so a change in them needn't all be the coupling's.", "r²SCAN+rVV10 can choose the wrong magnetic order in a metal."], "on_the_method": {"known_error": "On compounds with a large volume per atom in our tests, it missed measured formation enthalpies by 0.06 eV per atom and volumes by 1.7% on average. Its competing phases and elements may have used any of our builds. Put on one zero, their energies agreed within 0.13 meV per atom in nine of ten, but about one magnetic run in fifty ended in another state."}}, "run_times": {"relaxation_and_ground_state": ["The learned potential PET-OMat, first guess at the structure, which DFT may not use (6 atoms): 7 s on 4 vCPUs (Intel Xeon).", "r²SCAN+rVV10 single point, 4 runs (6 atoms, spin-polarised): from 14 s (72 k-points) to 24 s (243 k-points, light settings) on 4 vCPUs (Intel Xeon), summing to 79 s.", "r²SCAN+rVV10 single point, 8 runs (spin-polarised, light settings): from 7 s (12 atoms, 144 k-points) to 36 s (24 atoms, 144 k-points) on 16 vCPUs, summing to 2.2 min.", "r²SCAN+rVV10 relaxation, 3 runs (spin-polarised): from 9 s (6 atoms, 243 k-points, 5 steps) to 24 s (6 atoms, 576 k-points, 3 steps) on 16 vCPUs (Intel Xeon), summing to 54 s.", "r²SCAN+rVV10 single point with band energies, 3 runs (6 atoms, 576 k-points, spin-polarised): from 9 s (bands at 9 k-points) to 33 s (bands at 192 k-points) on 16 vCPUs (Intel Xeon), summing to 74 s.", "r²SCAN+rVV10 single point with density of states (6 atoms, 144 k-points, 1,152-point k-mesh for the density of states, spin-polarised): 12 s on 16 vCPUs (Intel Xeon).", "r²SCAN+rVV10+SOC single point with density of states (6 atoms, 144 k-points, 1,152-point k-mesh for the density of states): 28 s on 16 vCPUs (Intel Xeon).", "r²SCAN+rVV10+SOC single point with band energies (6 atoms, 144 k-points, bands at 11 k-points): 12 s on 16 vCPUs (Intel Xeon).", "Together these used 89 vCPU-minutes."]}}